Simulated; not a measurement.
{"formula": "BaSO4", "space_group": "Pnma", "property": "infrared spectrum", "method": {"name": "r²SCAN, from the harmonic vibrations at Γ and the Born charges", "program": "dft", "known_error": "In our tests of r²SCAN on 200 measured infrared and Raman lines of 41 crystals, half of the frequencies were within 1.6% and nine in ten within 7%, soft ones worst, but no intensity was compared with a measurement."}, "notes": ["By symmetry, the optical modes are 11Ag + 7B1g + 11B2g + 7B3g, seen in Raman spectra alone; 10B1u + 6B2u + 10B3u, seen in infrared spectra alone; and 7Au, seen in neither.", "Only a few kinds of bond are examined in naming a mode's motion, so it may also stretch others.", "The lines are at their harmonic, transverse frequencies. Stability away from Γ wasn't calculated. Intensities are areas, averaged over directions and for a mole of the formula as it's written. A relative one has the largest as 100, and is null where symmetry forbids the line. Brackets give the direction of the field that is absorbed. Only the main shares of the kinetic energy are given.", "The remaining notes are on the crystal's structure and ground state.", "The gap in r²SCAN is typically 20 to 30% too narrow, by our tests."], "caution": "Some of these results are doubtful; see the notes after them.", "structure": {"cell": {"a": 8.905, "b": 5.454, "c": 7.177}, "sites": [["Ba", "4c", 0.1845, 0.25, 0.1577], ["S", "4c", 0.0635, 0.25, 0.6906], ["O", "4c", 0.1851, 0.25, 0.5502], ["O", "4c", 0.4135, 0.25, 0.8942], ["O", "8d", 0.0807, 0.0291, 0.8115]], "relaxed_in": "r²SCAN", "starting_structure": "a calculated one from the Materials Project"}, "values": {"infrared_active_lines": 26, "strongest_line_cm-1": 1055, "its_intensity_km_per_mol": 853, "total_intensity_km_per_mol": 3292, "highest_polar_longitudinal_frequency_cm-1": 1236, "lines": [{"frequency_cm-1": 49, "symmetry": "B3g", "relative_intensity": null, "raman_active": true, "kinetic_energy": "Ba 79%, O 20%"}, {"frequency_cm-1": 50, "symmetry": "Au", "relative_intensity": null, "raman_active": false, "kinetic_energy": "Ba 51%, O 41%"}, {"frequency_cm-1": 64, "symmetry": "B2u (∥ b)", "relative_intensity": 9, "raman_active": false, "kinetic_energy": "O 64%, Ba 25%"}, {"frequency_cm-1": 66, "symmetry": "B1g", "relative_intensity": null, "raman_active": true, "kinetic_energy": "Ba 86%"}, {"frequency_cm-1": 66, "symmetry": "Ag", "relative_intensity": null, "raman_active": true, "kinetic_energy": "O 48%, Ba 43%"}, {"frequency_cm-1": 73, "symmetry": "Ag", "relative_intensity": null, "raman_active": true, "kinetic_energy": "Ba 83%"}, {"frequency_cm-1": 82, "symmetry": "Au", "relative_intensity": null, "raman_active": false, "kinetic_energy": "O 44%, Ba 43%"}, {"frequency_cm-1": 84, "symmetry": "B3u (∥ a)", "relative_intensity": 3, "raman_active": false, "kinetic_energy": "O 57%, Ba 39%"}, {"frequency_cm-1": 88, "symmetry": "B2g", "relative_intensity": null, "raman_active": true, "kinetic_energy": "Ba 81%"}, {"frequency_cm-1": 95, "symmetry": "Ag", "relative_intensity": null, "raman_active": true, "kinetic_energy": "Ba 57%, O 41%"}, {"frequency_cm-1": 104, "symmetry": "B3u (∥ a)", "relative_intensity": 0, "raman_active": false, "kinetic_energy": "Ba 54%, O 32%"}, {"frequency_cm-1": 107, "symmetry": "B1u (∥ c)", "relative_intensity": 5, "raman_active": false, "kinetic_energy": "Ba 59%, O 34%"}, {"frequency_cm-1": 117, "symmetry": "B1u (∥ c)", "relative_intensity": 4, "raman_active": false, "kinetic_energy": "Ba 66%, O 26%"}, {"frequency_cm-1": 122, "symmetry": "B3g", "relative_intensity": null, "raman_active": true, "kinetic_energy": "O 74%, Ba 19%", "motion": "turns SO₄ groups"}, {"frequency_cm-1": 128, "symmetry": "B1g", "relative_intensity": null, "raman_active": true, "kinetic_energy": "O 94%", "motion": "turns SO₄ groups"}, {"frequency_cm-1": 132, "symmetry": "B2g", "relative_intensity": null, "raman_active": true, "kinetic_energy": "O 80%, S 18%"}, {"frequency_cm-1": 138, "symmetry": "B3u (∥ a)", "relative_intensity": 4, "raman_active": false, "kinetic_energy": "O 53%, Ba 24%, S 23%", "motion": "shifts SO₄ groups"}, {"frequency_cm-1": 143, "symmetry": "B2g", "relative_intensity": null, "raman_active": true, "kinetic_energy": "Ba 88%"}, {"frequency_cm-1": 145, "symmetry": "B3g", "relative_intensity": null, "raman_active": true, "kinetic_energy": "O 77%, S 23%", "motion": "shifts SO₄ groups"}, {"frequency_cm-1": 145, "symmetry": "B1g", "relative_intensity": null, "raman_active": true, "kinetic_energy": "O 66%, S 22%", "motion": "shifts SO₄ groups"}, {"frequency_cm-1": 151, "symmetry": "Ag", "relative_intensity": null, "raman_active": true, "kinetic_energy": "O 64%, S 32%", "motion": "shifts SO₄ groups"}, {"frequency_cm-1": 153, "symmetry": "Au", "relative_intensity": null, "raman_active": false, "kinetic_energy": "O 90%", "motion": "turns SO₄ groups"}, {"frequency_cm-1": 154, "symmetry": "B2g", "relative_intensity": null, "raman_active": true, "kinetic_energy": "O 50%, Ba 26%, S 24%", "motion": "shifts SO₄ groups"}, {"frequency_cm-1": 155, "symmetry": "B1u (∥ c)", "relative_intensity": 7, "raman_active": false, "kinetic_energy": "O 64%, S 22%", "motion": "shifts SO₄ groups"}, {"frequency_cm-1": 156, "symmetry": "B2u (∥ b)", "relative_intensity": 7, "raman_active": false, "kinetic_energy": "O 78%, Ba 15%", "motion": "turns SO₄ groups"}, {"frequency_cm-1": 171, "symmetry": "B3g", "relative_intensity": null, "raman_active": true, "kinetic_energy": "O 96%", "motion": "turns SO₄ groups"}, {"frequency_cm-1": 176, "symmetry": "B3u (∥ a)", "relative_intensity": 11, "raman_active": false, "kinetic_energy": "O 65%, Ba 23%"}, {"frequency_cm-1": 177, "symmetry": "Au", "relative_intensity": null, "raman_active": false, "kinetic_energy": "O 94%", "motion": "turns SO₄ groups"}, {"frequency_cm-1": 181, "symmetry": "B1g", "relative_intensity": null, "raman_active": true, "kinetic_energy": "O 96%", "motion": "turns SO₄ groups"}, {"frequency_cm-1": 186, "symmetry": "Ag", "relative_intensity": null, "raman_active": true, "kinetic_energy": "O 70%, S 17%"}, {"frequency_cm-1": 191, "symmetry": "B2g", "relative_intensity": null, "raman_active": true, "kinetic_energy": "O 80%, S 17%"}, {"frequency_cm-1": 193, "symmetry": "B2u (∥ b)", "relative_intensity": 0, "raman_active": false, "kinetic_energy": "O 99%", "motion": "turns SO₄ groups"}, {"frequency_cm-1": 207, "symmetry": "B1u (∥ c)", "relative_intensity": 1, "raman_active": false, "kinetic_energy": "O 79%, S 19%"}, {"frequency_cm-1": 442, "symmetry": "B2g", "relative_intensity": null, "raman_active": true, "kinetic_energy": "O 99%", "motion": "bends SO₄ groups"}, {"frequency_cm-1": 443, "symmetry": "Ag", "relative_intensity": null, "raman_active": true, "kinetic_energy": "O 100%", "motion": "bends SO₄ groups"}, {"frequency_cm-1": 444, "symmetry": "B1u (∥ c)", "relative_intensity": 0, "raman_active": false, "kinetic_energy": "O 100%", "motion": "bends SO₄ groups"}, {"frequency_cm-1": 452, "symmetry": "B3g", "relative_intensity": null, "raman_active": true, "kinetic_energy": "O 100%", "motion": "bends SO₄ groups"}, {"frequency_cm-1": 452, "symmetry": "B1g", "relative_intensity": null, "raman_active": true, "kinetic_energy": "O 100%", "motion": "bends SO₄ groups"}, {"frequency_cm-1": 459, "symmetry": "B2u (∥ b)", "relative_intensity": 0, "raman_active": false, "kinetic_energy": "O 100%", "motion": "bends SO₄ groups"}, {"frequency_cm-1": 462, "symmetry": "Au", "relative_intensity": null, "raman_active": false, "kinetic_energy": "O 100%", "motion": "bends SO₄ groups"}, {"frequency_cm-1": 463, "symmetry": "B3u (∥ a)", "relative_intensity": 0, "raman_active": false, "kinetic_energy": "O 100%", "motion": "bends SO₄ groups"}, {"frequency_cm-1": 595, "symmetry": "Au", "relative_intensity": null, "raman_active": false, "kinetic_energy": "O 76%, S 24%", "motion": "bends SO₄ groups"}, {"frequency_cm-1": 595, "symmetry": "B2u (∥ b)", "relative_intensity": 12, "raman_active": false, "kinetic_energy": "O 76%, S 24%", "motion": "bends SO₄ groups"}, {"frequency_cm-1": 600, "symmetry": "B1u (∥ c)", "relative_intensity": 11, "raman_active": false, "kinetic_energy": "O 77%, S 23%", "motion": "bends SO₄ groups"}, {"frequency_cm-1": 602, "symmetry": "B3u (∥ a)", "relative_intensity": 0, "raman_active": false, "kinetic_energy": "O 76%, S 24%", "motion": "bends SO₄ groups"}, {"frequency_cm-1": 608, "symmetry": "B3g", "relative_intensity": null, "raman_active": true, "kinetic_energy": "O 78%, S 22%", "motion": "bends SO₄ groups"}, {"frequency_cm-1": 608, "symmetry": "Ag", "relative_intensity": null, "raman_active": true, "kinetic_energy": "O 79%, S 21%", "motion": "bends SO₄ groups"}, {"frequency_cm-1": 609, "symmetry": "B1g", "relative_intensity": null, "raman_active": true, "kinetic_energy": "O 78%, S 22%", "motion": "bends SO₄ groups"}, {"frequency_cm-1": 614, "symmetry": "B2g", "relative_intensity": null, "raman_active": true, "kinetic_energy": "O 81%, S 19%", "motion": "bends SO₄ groups"}, {"frequency_cm-1": 622, "symmetry": "B3u (∥ a)", "relative_intensity": 14, "raman_active": false, "kinetic_energy": "O 77%, S 23%", "motion": "bends SO₄ groups"}, {"frequency_cm-1": 623, "symmetry": "Ag", "relative_intensity": null, "raman_active": true, "kinetic_energy": "O 77%, S 23%", "motion": "bends SO₄ groups"}, {"frequency_cm-1": 638, "symmetry": "B2g", "relative_intensity": null, "raman_active": true, "kinetic_energy": "O 81%, S 19%", "motion": "bends SO₄ groups"}, {"frequency_cm-1": 639, "symmetry": "B1u (∥ c)", "relative_intensity": 0, "raman_active": false, "kinetic_energy": "O 83%, S 17%", "motion": "bends SO₄ groups"}, {"frequency_cm-1": 978, "symmetry": "B3u (∥ a)", "relative_intensity": 0, "raman_active": false, "kinetic_energy": "O 99%", "motion": "stretches S–O symmetrically"}, {"frequency_cm-1": 979, "symmetry": "B1u (∥ c)", "relative_intensity": 2, "raman_active": false, "kinetic_energy": "O 98%", "motion": "stretches S–O symmetrically"}, {"frequency_cm-1": 981, "symmetry": "B2g", "relative_intensity": null, "raman_active": true, "kinetic_energy": "O 99%", "motion": "stretches S–O symmetrically"}, {"frequency_cm-1": 983, "symmetry": "Ag", "relative_intensity": null, "raman_active": true, "kinetic_energy": "O 99%", "motion": "stretches S–O symmetrically"}, {"frequency_cm-1": 1055, "symmetry": "B2u (∥ b)", "relative_intensity": 100, "raman_active": false, "kinetic_energy": "O 55%, S 45%", "motion": "stretches S–O antisymmetrically"}, {"frequency_cm-1": 1056, "symmetry": "Au", "relative_intensity": null, "raman_active": false, "kinetic_energy": "O 55%, S 45%", "motion": "stretches S–O antisymmetrically"}, {"frequency_cm-1": 1072, "symmetry": "B1g", "relative_intensity": null, "raman_active": true, "kinetic_energy": "O 55%, S 45%", "motion": "stretches S–O antisymmetrically"}, {"frequency_cm-1": 1077, "symmetry": "B3g", "relative_intensity": null, "raman_active": true, "kinetic_energy": "O 55%, S 45%", "motion": "stretches S–O antisymmetrically"}, {"frequency_cm-1": 1093, "symmetry": "B1u (∥ c)", "relative_intensity": 94, "raman_active": false, "kinetic_energy": "O 56%, S 44%", "motion": "stretches S–O antisymmetrically"}, {"frequency_cm-1": 1100, "symmetry": "Ag", "relative_intensity": null, "raman_active": true, "kinetic_energy": "O 55%, S 44%", "motion": "stretches S–O antisymmetrically"}, {"frequency_cm-1": 1110, "symmetry": "B3u (∥ a)", "relative_intensity": 0, "raman_active": false, "kinetic_energy": "O 57%, S 43%", "motion": "stretches S–O antisymmetrically"}, {"frequency_cm-1": 1136, "symmetry": "B2g", "relative_intensity": null, "raman_active": true, "kinetic_energy": "O 55%, S 45%", "motion": "stretches S–O antisymmetrically"}, {"frequency_cm-1": 1144, "symmetry": "Ag", "relative_intensity": null, "raman_active": true, "kinetic_energy": "O 56%, S 44%", "motion": "stretches S–O antisymmetrically"}, {"frequency_cm-1": 1160, "symmetry": "B3u (∥ a)", "relative_intensity": 98, "raman_active": false, "kinetic_energy": "O 56%, S 44%", "motion": "stretches S–O antisymmetrically"}, {"frequency_cm-1": 1167, "symmetry": "B2g", "relative_intensity": null, "raman_active": true, "kinetic_energy": "O 55%, S 45%", "motion": "stretches S–O antisymmetrically"}, {"frequency_cm-1": 1224, "symmetry": "B1u (∥ c)", "relative_intensity": 1, "raman_active": false, "kinetic_energy": "O 55%, S 45%", "motion": "stretches S–O antisymmetrically"}]}, "ground_state": {"method": "r²SCAN", "program": "dft", "energy_above_hull_meV_per_atom": 0, "magnetic_order": "none"}, "notes_on_the_results": {"notes": ["The second strongest line, at 1160 cm⁻¹, is 98% as strong as the strongest, so a small error could make them change places.", "The Born charges, as means over directions and each element's atoms, are 2.78 for Ba, 3.49 for S and −1.57 for O. A line's dipole needn't follow from the mean Born charges, since their principal values run from −2.45 to −0.98 for O.", "The remaining notes are on the crystal's structure and ground state.", "The crystal's relaxation began in space group P2_12_12_1 with 24 atoms in the primitive cell, and ended within 0.03 Å of the higher symmetry of space group Pnma.", "Learned potentials relaxed some other structures of this formula and put them higher, and DFT didn't calculate them, so one may still be lower."]}, "run_times": {"this_property": ["r²SCAN DFPT Γ-point phonons, permittivity and Born charges with their ground state (24 atoms, 36 k-points, further k-points of its own for the field's response): 76 s on 16 vCPUs (AMD EPYC)."]}}